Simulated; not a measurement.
{"material": "amorphous Ti₈₅Sc₁₀Zr₅ oxide", "nominal_atomic_percent": {"O": 66.1, "Sc": 3.39, "Ti": 28.81, "Zr": 1.69}, "how_its_cells_were_made": "The learned potential PET-MAD-S 1.6 cooled 6 melts of about 100 atoms (starting temperature 2800 to 3300 K) at 62 to 73 K/ps, with its pressure corrected to DFT's, to 45% of their starting temperature, and then to 300 K in a few ps. VASP, in r²SCAN+rVV10 without spin, then relaxed each glass's atoms and volume at 0 K. Springs kept the hot anions from pairing. So fast a quench leaves more disorder than a real glass has, and the composition may really crystallise or unmix.", "cell": "Number 2 of 5. One cell's values scatter about the glass's.", "atoms_in_the_cell": {"O": 68, "Sc": 4, "Ti": 29, "Zr": 2}, "structure": {"method": "A learned potential's quench, last relaxed in r²SCAN+rVV10 by our DFT code.", "cubic_cell_side_angstrom": 10.543, "positions_angstrom": {"O": [[9.72, 10.21, 1.68], [2.81, 3.49, 9.3], [0.11, 3.54, 5.58], [2.41, 1.2, 3.78], [0.0, 1.99, 2.05], [3.55, 7.09, 0.08], [10.35, 2.1, 9.97], [2.58, 4.71, 1.23], [1.04, 9.22, 3.15], [4.76, 8.3, 6.91], [5.86, 2.8, 2.9], [1.01, 7.5, 1.26], [5.51, 4.34, 4.88], [4.11, 6.27, 5.25], [8.41, 0.13, 6.05], [8.45, 6.02, 8.33], [3.08, 9.29, 1.09], [10.0, 7.31, 9.8], [1.64, 7.85, 8.08], [10.5, 5.02, 0.88], [7.89, 2.22, 0.9], [5.02, 4.64, 9.87], [7.94, 0.69, 9.1], [6.33, 9.43, 4.69], [8.7, 2.75, 3.5], [8.27, 7.81, 2.11], [9.21, 2.93, 7.86], [0.51, 1.2, 7.38], [6.61, 6.85, 4.96], [6.26, 5.59, 7.47], [5.86, 8.09, 2.54], [2.71, 6.4, 3.11], [2.95, 10.39, 6.57], [7.75, 4.93, 2.64], [8.58, 4.31, 10.14], [3.12, 3.56, 3.65], [2.22, 1.2, 0.44], [8.41, 4.84, 5.3], [9.06, 9.25, 3.98], [3.77, 1.3, 8.47], [9.49, 7.01, 5.75], [10.41, 6.65, 3.35], [6.7, 3.19, 8.94], [6.83, 10.19, 1.28], [7.31, 2.37, 5.57], [6.86, 6.17, 0.23], [0.4, 4.79, 8.1], [7.46, 0.64, 3.34], [7.74, 8.15, 6.93], [5.66, 0.35, 7.06], [2.41, 2.65, 6.08], [2.87, 9.6, 9.13], [0.64, 9.27, 5.85], [0.07, 1.19, 4.57], [7.52, 8.49, 9.8], [5.3, 1.65, 0.02], [1.59, 6.06, 9.66], [1.29, 5.92, 5.79], [3.72, 8.73, 4.12], [4.52, 0.73, 2.1], [3.43, 5.58, 7.72], [0.63, 9.8, 9.99], [9.76, 9.19, 7.81], [4.81, 1.36, 4.97], [5.11, 5.78, 2.38], [0.62, 4.34, 3.39], [4.77, 3.24, 7.24], [5.15, 9.76, 9.59]], "Sc": [[0.96, 2.85, 8.36], [3.89, 7.76, 2.1], [9.38, 1.98, 6.15], [9.22, 3.65, 1.7]], "Ti": [[1.72, 6.11, 7.57], [9.32, 8.93, 5.88], [10.35, 5.43, 4.9], [3.68, 0.2, 0.23], [9.45, 0.94, 3.14], [8.43, 2.42, 9.37], [4.37, 9.78, 7.88], [4.13, 1.94, 3.39], [6.91, 6.44, 1.98], [8.7, 7.93, 8.63], [4.74, 2.85, 9.18], [10.22, 8.3, 2.43], [1.98, 8.0, 10.15], [5.1, 8.0, 5.16], [6.88, 10.11, 10.01], [3.83, 1.71, 6.61], [6.69, 0.59, 5.53], [4.82, 5.01, 6.58], [7.73, 6.38, 6.28], [0.41, 0.74, 0.53], [6.42, 1.53, 1.69], [10.07, 5.53, 9.65], [6.93, 5.03, 9.32], [1.22, 5.71, 2.14], [3.19, 5.15, 10.19], [4.06, 5.19, 3.7], [7.26, 3.74, 4.24], [1.33, 2.79, 4.41], [7.28, 9.25, 2.96]], "Zr": [[1.13, 9.92, 7.88], [2.12, 9.9, 4.59]]}}, "density": {"method": "The volume that VASP's r²SCAN+rVV10 gave after the learned potential's quench.", "known_error": "It was 4% from the measured density (root mean square) in 45 oxide glasses and dense films.", "g_per_cm3": 4.02}, "thermal_conductivity": {"method": "Calculated by the harmonic theory of Allen and Feldman, in r²SCAN+rVV10 without spin, by our plane-wave PAW DFT code. That relaxed the cell's atoms again at its volume, to 0.003 eV/Å, and found its force constants by perturbation theory, at 500 eV and Γ. They were interpolated to 4×4×4 wavevectors, with the long-ranged forces of the Born charges. A mode's diffusivity sums its couplings to the others by the heat flux, and we gave that sum's delta function a Gaussian's standard deviation of 1.2 meV, which is four spacings of the lower half of the modes. The modes have Bose–Einstein statistics, and the structure is frozen at every temperature. Anharmonicity, the long free paths of sound waves, any electrons' heat and a film's interfaces are left out.", "known_error": "It usually reads low, and it failed its check on films. For about 55 bulk oxide glasses at room temperature, it gave a median 0.8 of the measured value, and 0.65 to 1.1 for eight in ten. About a quarter of those were measured as diffusivities, which we multiplied by our own heat capacities. For 19 oxide and nitride films the median was 0.8 too, but that range was 0.5 to 1.6, and it predicted the changes between one laboratory's films no better than assuming none. In–Zn and In–Ga–Zn oxides read 0.45 to 0.75, and no oxide of Hf or Zr could be checked. Other temperatures are nearly unchecked, and the cold values can be much lower still, as Si₃N₄'s was at 100 K.", "cautions": ["Some of these results are doubtful; see the notes after them."], "at_300_k_w_per_m_k": 1.24, "along_x_y_and_z_at_300_k_w_per_m_k": [1.28, 1.26, 1.17], "by_temperature_w_per_m_k": {"100 K": 0.558, "150 K": 0.818, "200 K": 1.01, "250 K": 1.14, "300 K": 1.24, "400 K": 1.36, "500 K": 1.42, "600 K": 1.46}, "notes_on_the_results": {"cautions": ["In this cell, some interpolated modes away from Γ are imaginary, and are left out.", "In this cell, halving or doubling the Gaussian changes the value at 100 K by 15%."]}}, "dielectric_response": {"method": "Perturbation theory in r²SCAN+rVV10 by our DFT code, on a shifted 2×2×2 mesh, with the ions' part from the harmonic modes at Γ. One soft mode can dominate that part in a cell.", "known_error": "These weren't themselves checked against measurements. In 356 oxide cells both constants were a median 2% above those of a method in VASP, whose static constant erred by about 25% against measured oxides. That one was 1.6 to 1.8 times too high for five of nine films with much La or Zr, and only 0.4 to 0.6 of the four highest measured constants, those of Nb₂O₅, SrTa₂O₆, LaLuO₃ and a bismuth borate.", "electronic_dielectric_constant": 5.49, "static_dielectric_constant": 33.2, "mean_born_charges_e": {"O": -2.65, "Sc": 4.19, "Ti": 5.26, "Zr": 5.64}}, "notes_on_the_results": {"remarks": ["One melt gave no relaxation. The relaxation stalled."]}, "run_times": ["r²SCAN+rVV10 relaxation, perturbation theory with a field and Allen–Feldman sums in our DFT code (103 atoms): 587 s on 16 vCPUs (AMD EPYC)."]}